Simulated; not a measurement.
{"formula": "In3CrS6", "space_group": "R3", "property": "electronic permittivity and Born charges", "method": {"name": "HSE06 perturbation theory, with the ions held, on the structure from r²SCAN, in its magnetic order and averaged over that order's domains", "program": "dft", "known_error": "In our tests of HSE06 on 15 magnetic insulators, beside four in which it gave no value or didn't finish, the electronic permittivity was typically 6% from the measured one, and no crystal's mean error was much over 10%, except in two compounds of Eu, whose values were 20 and 51% too high."}, "notes": ["The indices and the reflectance, at normal incidence, hold well below the gap and above the vibrations, and the polarisability is by Clausius and Mossotti's relation. A single permittivity is a mean over directions, and the single index and the reflectance follow from the mean electronic permittivity. The principal indices are listed lowest first, and the birefringence is their spread.", "Tensors have x along a and y in the plane of a and b, and a Born tensor is that of the atom at its site's listed position, with a row for each direction of the field. An element's sites are numbered in the structure's order.", "The structure's stability wasn't tested in HSE06.", "The remaining notes are on the crystal's structure and ground state.", "r²SCAN can choose the wrong magnetic order, or give one to a crystal that really has none."], "caution": "Some of these results are doubtful; see the notes after them.", "values": {"electronic_permittivity": 7.98, "refractive_index": 2.83, "principal_refractive_indices": [2.819, 2.828, 2.828], "birefringence": 0.009, "reflectance_below_the_gap": 0.228, "electronic_polarisability_Å3_per_formula_unit": 34.9, "electronic_permittivity_tensor": [[8.0, 0, 0], [0, 8.0, 0], [0, 0, 7.95]], "born_charges_e": [{"site": "In1", "mean": 3.76, "tensor": [[3.98, 0.25, 0], [-0.25, 3.98, 0], [0, 0, 3.34]]}, {"site": "In2", "mean": 4.11, "tensor": [[4.03, -0.32, 0], [0.32, 4.03, 0], [0, 0, 4.27]]}, {"site": "In3", "mean": 3.83, "tensor": [[3.69, -0.15, 0], [0.15, 3.69, 0], [0, 0, 4.09]]}, {"site": "Cr", "mean": 2.62, "tensor": [[2.56, 0.23, 0], [-0.23, 2.56, 0], [0, 0, 2.75]]}, {"site": "S1", "mean": -2.38, "tensor": [[-2.19, 0.15, 0.61], [0.09, -2.57, -0.58], [0.83, -0.7, -2.36]]}, {"site": "S2", "mean": -2.4, "tensor": [[-2.69, -0.01, -0.29], [0.07, -2.05, 0.57], [-0.28, 0.78, -2.45]]}]}, "structure": {"cell": {"a": 6.464, "c": 17.321}, "sites": [["In", "3a", 0, 0, 0], ["In", "3a", 0, 0, 0.2067], ["In", "3a", 0, 0, 0.4897], ["Cr", "3a", 0, 0, 0.6961], ["S", "9b", 0.0362, 0.3405, 0.7677], ["S", "9b", 0.0456, 0.6694, 0.2717]], "relaxed_in": "r²SCAN", "starting_structure": "a calculated one from the Alexandria database"}, "ground_state": {"method": "r²SCAN", "program": "dft", "energy_above_hull_meV_per_atom": 40, "magnetic_order": "antiferromagnetic"}, "notes_on_the_results": {"notes": ["Those differ slightly, which adds to the error of any difference between the runs, and can by itself fail a check.", "The field's first k-mesh was too coarse, so HSE06's response is from a finer one.", "The remaining notes are on the crystal's structure and ground state.", "Without a U, the gap in r²SCAN of a compound with moments on an open d shell can be several times too narrow."]}, "run_times": {"this_property": ["HSE06 single point (20 atoms, 12 k-points, spin-polarised): 54 s on 16 vCPUs (Intel Xeon).", "HSE06 DFPT permittivity and Born charges with their ground state (20 atoms, 12 k-points, spin-polarised): 39 min on 32 vCPUs (Intel Xeon).", "PBEsol+U single point (20 atoms, 24 k-points, spin-polarised): 31 s on 4 vCPUs (Intel Xeon).", "PBEsol+U single point (20 atoms, 108 k-points, spin-polarised): 22 s on 16 vCPUs (AMD EPYC).", "PBEsol+U single point with band energies, 4 runs (20 atoms, 108 k-points, spin-polarised): from 26 s (bands at 75 k-points) to 2.2 min (bands at 108 k-points) on 16 vCPUs, summing to 5.0 min.", "PBEsol+U DFPT permittivity and Born charges with their ground state (20 atoms, 12 k-points, spin-polarised): 2.3 min on 16 vCPUs (Intel Xeon).", "PBEsol+U DFPT permittivity and Born charges with their ground state (20 atoms, 75 k-points, further k-points of its own for the field's response, spin-polarised): 4.7 min on 16 vCPUs (Intel Xeon).", "HSE06 DFPT permittivity and Born charges with their ground state (20 atoms, 60 k-points, further k-points of its own for the field's response, spin-polarised): 54 min on 32 vCPUs (Intel Xeon).", "Together these used 53 vCPU-hours."]}}